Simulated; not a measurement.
{"formula": "C14H16O2", "space_group": "P2_1", "property": "band gap", "method": {"name": "HSE06, without phonons or spin–orbit coupling, but for the values that name the coupling", "program": "dft", "known_error": "In our tests on crystals of molecules or rare-gas atoms, HSE06's gap was 2 to 4.6 eV narrower than our G₀W₀'s and 3.8 narrower than one measured band gap, though 0.3 above one edge of absorption."}, "notes": ["Coordinates of k are in the reciprocal axes of the conventional cell."], "structure": {"cell": {"a": 7.088, "b": 6.488, "c": 11.249, "beta": 90.73}, "sites": [["C", "2a", 0.0578, 0, 0.1824], ["C", "2a", 0.1457, 0.5166, 0.8608], ["C", "2a", 0.1533, 0.5194, 0.9962], ["C", "2a", 0.1669, 0.3133, 0.4856], ["C", "2a", 0.1953, 0.4405, 0.3879], ["C", "2a", 0.2142, 0.231, 0.7037], ["C", "2a", 0.2335, 0.3711, 0.5979], ["C", "2a", 0.2481, 0.7098, 0.8107], ["C", "2a", 0.2775, 0.3364, 0.8184], ["C", "2a", 0.2886, 0.6282, 0.4016], ["C", "2a", 0.3279, 0.5591, 0.6112], ["C", "2a", 0.344, 0.5386, 0.0564], ["C", "2a", 0.3532, 0.6877, 0.5137], ["C", "2a", 0.4022, 0.6168, 0.7329], ["H", "2a", 0.0668, 0.0118, 0.2791], ["H", "2a", 0.0706, 0.1725, 0.7109], ["H", "2a", 0.0939, 0.167, 0.4751], ["H", "2a", 0.12, 0.8541, 0.1556], ["H", "2a", 0.1415, 0.1235, 0.1437], ["H", "2a", 0.1444, 0.3938, 0.3006], ["H", "2a", 0.1496, 0.8067, 0.7611], ["H", "2a", 0.2994, 0.2215, 0.8882], ["H", "2a", 0.3051, 0.0962, 0.6908], ["H", "2a", 0.3101, 0.8042, 0.8813], ["H", "2a", 0.3135, 0.727, 0.3256], ["H", "2a", 0.3476, 0.4407, 0.1352], ["H", "2a", 0.3612, 0.6974, 0.0874], ["H", "2a", 0.4267, 0.8333, 0.525], ["H", "2a", 0.4605, 0.503, -0.0025], ["H", "2a", 0.4723, 0.2134, 0.2744], ["O", "2a", 0.0113, 0.5069, 0.0557], ["O", "2a", 0.4555, 0.434, 0.7968]], "relaxed_in": "r²SCAN+rVV10", "starting_structure": "a measured one from the Crystallography Open Database"}, "values": {"band_gap_eV": 5.16, "gap_type": "direct", "valence_top_at": "Γ", "conduction_bottom_at": "Γ", "least_direct_gap_eV": 5.16, "band_gap_with_spin_orbit_eV": 5.16}, "ground_state": {"method": "r²SCAN+rVV10", "program": "dft", "energy_above_hull_meV_per_atom": 150, "band_gap_eV": 4.09, "magnetic_order": "none"}, "notes_on_the_results": {"notes": ["The conduction bands are as low at the zone-boundary point k = (0.5, 0, −0.5), to within 0.01 eV.", "Spin–orbit coupling doesn't change the gap in r²SCAN on this structure, and so is taken not to change HSE06's.", "The remaining notes are on the crystal's structure and ground state.", "Its volume ends 8% smaller than in the measured structure from which it began. The calculation leaves out thermal and zero-point expansion."]}, "run_times": {"this_property": ["HSE06 single point with band energies (64 atoms, 12 k-points, bands at 6 k-points): 43 s on 16 vCPUs (Intel Xeon).", "r²SCAN single point, 2 runs (64 atoms): 13 s (18 k-points) and 18 s (72 k-points) on 16 vCPUs (Intel Xeon).", "r²SCAN single point with band energies, 3 runs (64 atoms, 18 k-points): from 15 s (bands at 10 k-points) to 39 s (bands at 52 k-points) on 16 vCPUs (Intel Xeon), summing to 86 s.", "r²SCAN+SOC single point with band energies (64 atoms, 18 k-points, with a search for the band edges over many further k-points): 2.6 min on 16 vCPUs (Intel Xeon).", "Together these used 85 vCPU-minutes.", "Of these, the runs added for a study of the band edges with spin–orbit coupling (methods run: r²SCAN, r²SCAN+SOC) used 73 vCPU-minutes.", "A calculation may also rest on runs that weren't added for it."]}}